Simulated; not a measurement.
{"step": "Hacac* → acac* + H*", "abbreviations": {"Hacac": "acetylacetone (enol), C5H8O2", "acac": "acetylacetonate, C5H7O2"}, "face": "Ru(10-15)", "about": "Part of a network of reactions for the thermal atomic layer deposition of Ru on itself. The slab was cut from the crystal at rev-vdW-DF2's lattice (a = 2.711, c = 4.276 Å), and is 7.2 Å thick, with its lowest 50% of atoms held. It has narrow (0001) terraces, between steps of both close-packed sorts. In rev-vdW-DF2's tests of this slab with Cl, CO and an adatom, a finer k-mesh than the energies' moved an energy of adsorption by up to 0.01 eV (0.6%), a wider cell (where the site was the same) by 0.01 eV (0.6%), and more held layers by 0.13 eV (7.0%), where the percentages are of those energies' mean size.", "method": "Plane-wave PAW DFT in our DFT code. rev-vdW-DF2 made the structures and vibrations, from starts that learned potentials proposed, and r²SCAN+rVV10, optB88-vdW and RPBE are single points on those structures. optB88-vdW is close kin to rev-vdW-DF2, so their agreement shows little, and RPBE has no dispersion, so it binds large fragments too weakly. A star marks what is adsorbed. Each fragment is alone in its cell on a clean face, where a film that grows is crowded and rough. Energies are electronic, with no zero-point energy unless they say so. The slab is Ru80, with its lowest 40 atoms held, in a cell of 1.35 nm² by 25 Å, with a dipole correction. Its k-mesh is 2×2 shifted for structures and 3×3 for energies, which are extrapolated from a Gaussian smearing of 0.2 eV. Each energy had a search for lower electronic states. rev-vdW-DF2's also tested for a magnet, and the other methods have spin only where it found one. Wavenumbers are with the slab held still, so by the reduced mass the stretch of a bond to one of its atoms is too low, by up to about half where that atom is much the lighter. Reactants and products are each at their lowest found, and apart, from runs that aren't among those timed here. Free molecules and solids were relaxed in rev-vdW-DF2 too, in cells and meshes of their own, and each method has one cutoff for them and the slab. Atoms count as bonded within 1.22 times the sum of their covalent radii plus 0.1 Å, and hollows of different stacking aren't told apart.", "search": "The learned potential PET-MAD began 18 scans and 40 guesses with the bonds half made, and refined the lowest, which it also tried at 24 other places. Another learned potential climbed from 32 copies of the lowest tops. DFT tried 2 of the lowest paths, and a lower one may exist. Moves between sites and conformers are taken to be faster than the step. One calculator jumped between all these structures, which is the likely cause of any warning on its trajectory's energy.", "known_errors": ["Against 15 barriers of small molecules on Ru, Rh, Ir and NiAl, derived from measurements (three are those of functionals that match molecular beams, one of them RPBE), the mean absolute error was 0.41 eV (46% of the mean size) in rev-vdW-DF2, 0.50 (55%) in r²SCAN+rVV10, 0.35 (39%) in optB88-vdW and 0.16 (18%) in RPBE. On average rev-vdW-DF2 put the 7 from the gas 0.56 eV (77%) too low, the 5 splittings on the surface 0.29 eV (31%) too low and the 3 recombinations 0.28 eV (22%) too high. In rev-vdW-DF2, 29 differences between them of over 0.2 eV (0.87 on average) were 58% off, and 86% had the right sign. So rev-vdW-DF2 missed our pass mark (0.2 eV and 25%, with differences under 50% off and 85% right in sign). RPBE met it. Trends between faces are barely tested. No measured case had a halogen, a precursor or a large ligand, or was on Mo or a silicide.", "A random 162 steps were searched again on PET-MAD alone, about three times as hard and from another seed. In rev-vdW-DF2 its top was over 0.1 eV lower (about 14% of a typical barrier) in 24, and that much higher in 11. Only 10 of the lower ones were converged saddles that lead to the products, and those were at most 0.5 eV lower.", "As a test of the program alone, VASP made r²SCAN+rVV10 single points on the same structures for 1099 steps of smaller fragments without spin. Its barriers differed from our DFT code's by a mean 0.004 eV (0.6% of their mean size), and by at most 0.03."], "outcome": "The top is a saddle that was converged on DFT's forces, with a negative curvature along its mode. DFT relaxations from its two sides gave the structures before and after it. Those could stop at 0.05 eV/Å, so either may be a shelf and no true minimum.", "top_above_the_reactants_eV": {"rev-vdW-DF2": 0.62, "r²SCAN+rVV10": 0.71, "optB88-vdW": 0.66, "RPBE": 0.73, "range": "0.11 eV, 16% of their mean size (0.09 eV without RPBE)"}, "top_above_the_free_molecule_eV": {"rev-vdW-DF2": -1.79, "r²SCAN+rVV10": -2.16, "optB88-vdW": -1.77, "RPBE": -0.09, "range": "2.07 eV, 143% of their mean size (0.39 eV without RPBE)", "signs": "agree"}, "reaction_energy_eV": {"rev-vdW-DF2": -0.61, "r²SCAN+rVV10": -0.66, "optB88-vdW": -0.62, "RPBE": -0.66, "range": "0.05 eV, 8% of their mean size (0.05 eV without RPBE)", "signs": "agree"}, "rates": {"about": "By transition-state theory, at kT/h over the highest in free energy of the top and the two sides, with no tunnelling, diffusion or count of equivalent paths. Where two fragments meet, a constant is per site, and is to be multiplied by both coverages. The adsorbate's atoms vibrate harmonically on a rigid slab, with imaginary modes and those under 50 cm⁻¹ raised to that, which understates the entropy of what is loosely bound.", "°C": [200, 300, 400], "forward": {"rev-vdW-DF2_zero_point_change_to_the_top_eV": -0.21, "rev-vdW-DF2_prefactor_over_the_top_at_300_°C_per_s": "5.5e+12", "log10_rate_constant_per_s": {"rev-vdW-DF2": [8.3, 9.1, 9.7], "r²SCAN+rVV10": [7.4, 8.4, 9.1], "optB88-vdW": [7.9, 8.8, 9.4], "RPBE": [7.2, 8.2, 9.0], "range": [1.1, 0.9, 0.7], "range_without_RPBE": [0.9, 0.7, 0.6]}}, "backward": {"rev-vdW-DF2_zero_point_change_to_the_top_eV": -0.07, "rev-vdW-DF2_prefactor_over_the_top_at_300_°C_per_s": "4.7e+12", "log10_rate_constant_per_s": {"rev-vdW-DF2": [0.1, 2.4, 3.9], "r²SCAN+rVV10": [-1.2, 1.3, 3.0], "optB88-vdW": [-0.4, 1.9, 3.6], "RPBE": [-1.4, 1.1, 2.9], "range": [1.5, 1.3, 1.0], "range_without_RPBE": [1.3, 1.1, 0.9]}}, "from_the_gas": {"about": "Of an ideal gas that is trapped at every collision, and then either leaves or takes this step, on 15 sites a nm².", "collisions_per_site_and_s_at_10_Pa": [8100.0, 7300.0, 6800.0], "log10_chance_per_collision": {"rev-vdW-DF2": [0.0, 0.0, 0.0], "r²SCAN+rVV10": [0.0, 0.0, 0.0], "optB88-vdW": [0.0, 0.0, 0.0], "RPBE": [-3.3, -3.7, -3.9], "range": [3.3, 3.7, 3.9], "range_without_RPBE": [0.0, 0.0, 0.0]}}}, "in_rev-vdW-DF2": {"apart": {"Hacac*": "O to 1 Ru (×2); C to 1 Ru (×2)", "acac*": "O to 1 Ru (×2); C to 1 Ru (×2)", "H*": "H to 2 Ru"}, "along_the_path": {"before": {"eV_against_the_top_on_the_structures_mesh": -0.61, "parting_O14–H15_Å": 0.98, "bonded": "O to 1 Ru (×2); C to 1 Ru (×2)"}, "top": {"eV_against_the_top_on_the_structures_mesh": 0.0, "parting_O14–H15_Å": 1.37, "bonded": "O to 1 Ru (×2); C to 1 Ru (×2); H to 1 Ru"}, "after": {"eV_against_the_top_on_the_structures_mesh": -1.15, "parting_O14–H15_Å": 3.36, "bonded": "O to 1 Ru (×2); C to 1 Ru (×2); H to 3 Ru"}}, "at_the_top": {"bonds_to_the_slab_Å": {"O6–Ru(s)": [2.04], "C7–Ru(s)": [2.19], "C9–Ru(s)": [2.18], "O14–Ru(s)": [2.14], "H15–Ru(s)": [1.94]}, "own_bonds_Å": {"C1–C5": 1.51, "C5–O6": 1.32, "C5–C7": 1.43, "C7–C9": 1.45, "C9–C10": 1.5, "C9–O14": 1.4}, "bader_charge_e": -0.68, "bader_charges_e": {"C1": 0.01, "C5": 0.65, "O6": -1.07, "C7": -0.13, "C9": 0.41, "C10": 0.02, "O14": -0.97}, "work_function_eV": {"clean": 4.87, "with_it": 4.57}, "d_band_centre_of_the_bonded_atoms_when_clean_eV": -1.37, "largest_move_of_a_slab_atom_Å": 0.07, "wavenumbers_cm-1": "1363i 63 92 109 122 151 179 208 210 282 320 329 374 409 463 514 575 583 783 800 823 850 881 949 988 991 995 1090 1172 1256 1306 1340 1343 1387 1407 1413 1418 1429 2887 2930 2941 2996 3035 3039 3053", "structure_Å": "C1 0.00 0.00 2.64; H2 -0.06 -0.28 3.70; H3 0.57 0.94 2.55; H4 0.54 -0.81 2.11; C5 -1.41 0.13 2.11; O6 -2.05 -1.00 1.89; C7 -1.99 1.43 2.06; H8 -1.35 2.26 2.37; C9 -3.34 1.74 1.62; C10 -4.52 0.94 2.08; H11 -5.40 1.12 1.43; H12 -4.30 -0.13 2.09; H13 -4.79 1.26 3.10; O14 -3.61 3.11 1.49; H15 -4.45 3.27 0.43; Ru(s) -1.84 -1.46 -0.08; Ru(s) -2.14 1.22 -0.12; Ru(s) -2.42 3.87 -0.11; Ru(s) -4.70 3.66 -1.46"}}, "notes": ["No barrier was sought between the gas and its adsorbed state."], "run_times": ["a search for a fragment's poses with the learned potential PET-MAD (95 atoms): 847 s on 16 vCPUs (AMD EPYC).", "a search for a step's saddles with the learned potential PET-MAD (95 atoms): 1,537 s on 16 vCPUs (AMD EPYC).", "rev-vdW-DF2 search for a saddle and its ends in our DFT code, with the learned potential PET-MAD choosing the steps (95 atoms): 905 s on 16 vCPUs (AMD EPYC).", "rev-vdW-DF2 relaxation of a slab in our DFT code (80 atoms): 45 s on 16 vCPUs (AMD EPYC).", "rev-vdW-DF2 single point on a slab in our DFT code, with a search for lower electronic states, 3 runs (80 to 95 atoms): 31 to 1,404 s each on 16 vCPUs (AMD EPYC, Intel Xeon).", "r²SCAN+rVV10 single point on a slab in our DFT code, with a search for lower electronic states, 2 runs (80 to 95 atoms): 170 to 237 s each on 16 vCPUs (AMD EPYC).", "optB88-vdW single point on a slab in our DFT code, with a search for lower electronic states, 2 runs (80 to 95 atoms): 45 to 165 s each on 16 vCPUs (AMD EPYC, Intel Xeon).", "RPBE single point on a slab in our DFT code, with a search for lower electronic states, 2 runs (80 to 95 atoms): 39 to 69 s each on 16 vCPUs (AMD EPYC).", "searches for saddles and their ends with a learned potential, and not DFT (95 atoms): 21 s on one shared H100.", "rev-vdW-DF2 force constants of an adsorbate by finite differences in our DFT code, 3 runs (95 atoms): 1,166 to 2,772 s each on 16 vCPUs (Intel Xeon)."]}